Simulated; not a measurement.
{"formula": "Ba7Ga4Ge9", "space_group": "Fmm2", "property": "relaxed structure and formation energy", "method": {"name": "r²SCAN", "program": "dft", "known_error": "On alloys and other crystals with few anions or none in our tests, it missed measured formation enthalpies by 0.05 eV per atom and volumes by 1.5% on average. Its competing phases and elements may have used any of our builds. Put on one zero, their energies agreed within 0.13 meV per atom in nine of ten, but about one magnetic run in fifty ended in another state."}, "notes": ["A learned potential took the relaxation's first steps, and DFT finished it. No distortion of lower symmetry was looked for, except any that an order of spins or orbitals brings, so the crystal may be unstable against one.", "The hull is built from a list of measured and predicted phases of these elements, in the same method. Most of those were relaxed by a learned potential and then loosely by DFT, which in a few left the potential's cell as it was.", "The states at the Fermi level are averaged over about 0.1 eV.", "A label such as Ba1 counts that element's sites, in the structure's order.", "The formation energy is relative to bcc Ba, α-Ga and diamond Ge.", "Our list of phases has no other structure of this formula, so none was compared."], "structure": {"cell": {"a": 10.32, "b": 25.84, "c": 8.626}, "sites": [["Ba", "4a", 0, 0, 0], ["Ba", "8b", 0.25, 0.25, 0.0811], ["Ba", "16e", 0.2252, 0.1028, 0.3366], ["Ga", "8c", 0, 0.0621, 0.64], ["Ga", "8c", 0, 0.2015, 0.8386], ["Ge", "4a", 0, 0, 0.3963], ["Ge", "8c", 0, 0.1455, 0.0693], ["Ge", "8c", 0, 0.1562, 0.5894], ["Ge", "8c", 0, 0.203, 0.3224], ["Ge", "8d", 0.1881, 0, 0.6067]], "relaxed_in": "r²SCAN", "before_relaxation": {"source": "a guess, made by putting other elements into another crystal's structure, and relaxing or resizing it with learned potentials", "space_group": "Fmm2", "cell": {"a": 10.351, "b": 25.713, "c": 8.628}, "sites": [["Ba", "4a", 0, 0, 0], ["Ba", "8b", 0.25, 0.25, 0.0768], ["Ba", "16e", 0.225, 0.1025, 0.3311], ["Ga", "8c", 0, 0.0622, 0.6405], ["Ga", "8c", 0, 0.2021, 0.8344], ["Ge", "4a", 0, 0, 0.3942], ["Ge", "8c", 0, 0.1461, 0.0641], ["Ge", "8c", 0, 0.1569, 0.5838], ["Ge", "8c", 0, 0.2031, 0.3182], ["Ge", "8d", 0.1872, 0, 0.5967]]}}, "values": {"formation_energy_eV_per_atom": -0.649, "energy_above_hull_meV_per_atom": 2, "cohesive_energy_eV_per_atom": 3.68, "band_gap_eV": 0.0, "states_at_fermi_level_per_eV_per_atom": 0.37, "unenhanced_sommerfeld_coefficient_mJ_per_K2_per_mol_of_atoms": 0.88, "density_g_per_cm3": 5.47, "volume_Å3_per_atom": 28.75, "magnetic_order": "none", "dimensions_of_bonding": 3, "is_polar": true, "nearest_neighbours_Å": {"Ga–Ge": 2.45, "Ba–Ge": 3.35}, "neighbours": {"Ba1": "7 Ge at 3.35 to 3.91 Å, 2 Ga at 3.50 Å and 4 Ba at 4.13 Å", "Ba2": "8 Ge at 3.53 to 3.74 Å, 4 Ga (2 at 3.55 and 2 at 3.63 Å) and 6 Ba (2 at 4.31, 2 at 4.36 and 2 at 4.40 Å)", "Ba3": "8 Ge at 3.43 to 3.81 Å, 3 Ga (1 at 3.47, 1 at 3.66 and 1 at 3.81 Å) and 5 Ba at 4.13 to 4.40 Å", "Ga1": "4 Ge (1 at 2.47, 2 at 2.54 and 1 at 2.65 Å), 1 Ga at 3.21 Å and 5 Ba (2 at 3.47, 1 at 3.50 and 2 at 3.66 Å)", "Ga2": "3 Ge (1 at 2.45, 1 at 2.46 and 1 at 2.47 Å) and 6 Ba (2 at 3.55, 2 at 3.63 and 2 at 3.81 Å)", "Ge1": "2 Ga at 2.65 Å, 2 Ge at 2.66 Å and 5 Ba (1 at 3.42 and 4 at 3.57 Å)", "Ge2": "1 Ga at 2.46 Å, 1 Ge at 2.64 Å (Ga–Ge–Ge 110°) and 7 Ba at 3.45 to 3.81 Å", "Ge3": "2 Ga at 2.45 and 2.47 Å, 1 Ge at 2.60 Å and 6 Ba (2 at 3.47, 2 at 3.54 and 2 at 3.81 Å)", "Ge4": "1 Ga at 2.47 Å, 2 Ge at 2.60 and 2.64 Å and 6 Ba (2 at 3.48, 2 at 3.53 and 2 at 3.62 Å)", "Ge5": "2 Ga at 2.54 Å, 1 Ge at 2.66 Å and 5 Ba (1 at 3.35, 2 at 3.43 and 2 at 3.55 Å) [1 more Ba at 3.91 Å]"}, "lowest_mixture_of_other_formulas": [{"formula": "BaGaGe", "space_group": "P6_3/mmc", "share_of_atoms": 0.6, "formation_energy_eV_per_atom": -0.647, "structure_is_from": "the Materials Project"}, {"formula": "BaGe2", "space_group": "Pnma", "share_of_atoms": 0.225, "formation_energy_eV_per_atom": -0.631, "structure_is_from": "the Materials Project"}, {"formula": "Ba3Ge4", "space_group": "P4_2/mnm", "share_of_atoms": 0.175, "formation_energy_eV_per_atom": -0.687, "structure_is_from": "the Materials Project"}], "energy_above_that_mixture_meV_per_atom": 2}, "notes_on_the_results": {"notes": ["The Ba₃Ge₄ in the mixture lies 2 meV per atom below a measured form, which is in space group Cmmm (COD 1537183).", "The relaxed crystal is itself among the listed phases, one built by analogy with a form of Ba₇Al₄Ge₉.", "No moments survive from a start with parallel spins."]}, "run_times": {"relaxation_and_ground_state": ["The learned potential PET-MAD, first guess at the structure, which DFT may not use (20 atoms): 8 s on 4 vCPUs (AMD EPYC).", "r²SCAN single point, 2 runs (20 atoms): 35 s (64 k-points, light settings) and 46 s (25 k-points, spin-polarised) on 4 vCPUs (AMD EPYC).", "r²SCAN single point, 2 runs (20 atoms): 19 s (64 k-points, spin-polarised, light settings) and 24 s (160 k-points) on 16 vCPUs (AMD EPYC).", "r²SCAN relaxation (20 atoms, 72 k-points, 6 steps): 24 s on 16 vCPUs (AMD EPYC).", "r²SCAN single point with band energies (20 atoms, 96 k-points, bands at 77 k-points): 40 s on 16 vCPUs (AMD EPYC).", "Together these used 34 vCPU-minutes."]}}